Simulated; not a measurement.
{"formula": "RbPuF5", "space_group": "P-1", "property": "relaxed structure and formation energy", "method": {"name": "r²SCAN+U (U = 1 eV on Pu)", "program": "dft", "known_error": "On 18 oxides and halides of Np and Pu in our tests, each left out of the fit of its elements' energies, it missed measured formation enthalpies by 0.04 eV per atom on average, but, partly against estimated enthalpies, it put some halides 0.05 to 0.27 too low."}, "notes": ["DFT took every step of the relaxation. No distortion of lower symmetry was looked for, except any that an order of spins or orbitals brings, so the crystal may be unstable against one.", "The values with spin–orbit coupling rest on a further run, with no atom moved and the spins started along c. All the others leave it out.", "The hull is built from a list of measured and predicted phases of these elements, in the same method. Most of those were relaxed by a learned potential and then loosely by DFT, which in a few left the potential's cell as it was.", "The energies of the metals with a U, and of O₂, F₂ and Cl₂, each have a shift that is fitted to measured formation enthalpies.", "The density takes Pu's mass number as 244.", "A label such as Pu1 counts that element's sites, in the structure's order.", "The formation energy is relative to bcc Rb, Pu's fitted energy and F₂'s fitted energy.", "The moments on plutonium are the spins alone, without the orbital moment, which opposes the spin and is usually as large or larger. The real moments on plutonium, and their order, may be quite different, or they may vanish.", "Plutonium has no stable isotope, so this crystal is radioactive.", "The formation energy isn't corrected for spin–orbit coupling.", "In our tests on NpO₂ and PuO₂, the gap in r²SCAN+U was 0.9 to 1.4 eV too narrow (against the measured gaps in McCleskey et al., J. Appl. Phys. 113, 013515, 2013).", "r²SCAN+U can choose the wrong magnetic order, or give one to a crystal that really has none."], "caution": "Some of these results are doubtful; see the notes after them.", "structure": {"cell": {"a": 3.956, "b": 7.04, "c": 8.691, "alpha": 84.28, "beta": 89.63, "gamma": 76.9}, "sites": [["Rb", "2i", 0.302, 0.4843, 0.2453], ["Pu", "1a", 0, 0, 0], ["Pu", "1b", 0, 0, 0.5], ["F", "2i", 0.0405, 0.8929, 0.2577], ["F", "2i", 0.1154, 0.7195, 0.9069], ["F", "2i", 0.1343, 0.6852, 0.5409], ["F", "2i", 0.4355, 0.1626, 0.9291], ["F", "2i", 0.462, 0.0901, 0.3729]], "relaxed_in": "r²SCAN+U (U = 1 eV on Pu)", "before_relaxation": {"source": "a calculated one from the Alexandria database", "space_group": "C2/c", "cell": {"a": 10.589, "b": 7.841, "c": 9, "beta": 113.28}, "sites": [["Rb", "4e", 0, 0.4751, 0.25], ["Pu", "4a", 0, 0, 0], ["F", "4e", 0, 0.0441, 0.25], ["F", "8f", 0.0099, 0.2701, 0.9803], ["F", "8f", 0.2154, 0.014, 0.6032]]}}, "values": {"formation_energy_eV_per_atom": -3.691, "energy_above_hull_meV_per_atom": 16, "band_gap_eV": 2.13, "gap_is_direct": false, "least_direct_gap_eV": 2.23, "density_g_per_cm3": 6.01, "volume_Å3_per_atom": 16.75, "magnetic_order": "ferromagnetic", "kind_of_order_is_decided_in_this_method": false, "net_moment_μB_per_formula_unit": 4.0, "band_gap_with_spin_orbit_eV": 2.05, "dimensions_of_bonding": 3, "is_polar": false, "nearest_neighbours_Å": {"Pu–F": 2.15, "Rb–F": 2.82}, "neighbours": {"Rb": "9 F at 2.82 to 3.23 Å [2 more F at 3.61 to 3.69 Å]", "Pu1 and Pu2": "8 F at 2.15 to 2.33 Å [PuF₈ cube]", "F1": "2 Pu at 2.29 and 2.30 Å (143° apart) and 1 Rb at 2.84 Å", "F2": "1 Pu at 2.16 Å and 3 Rb (1 at 2.82, 1 at 2.83 and 1 at 3.23 Å)", "F3": "1 Pu at 2.15 Å and 3 Rb (1 at 2.87, 1 at 2.88 and 1 at 3.05 Å)", "F4": "2 Pu at 2.32 Å (117° apart) and 1 Rb at 3.15 Å", "F5": "2 Pu at 2.31 and 2.33 Å (117° apart) and 1 Rb at 2.82 Å"}, "shortest_distances_of_other_pairs_Å": {"Rb–Rb": 3.96, "Pu–Pu": 3.96, "Rb–Pu": 3.96}, "lowest_mixture_of_other_formulas": [{"formula": "Rb2PuF6", "space_group": "P-62m", "share_of_atoms": 0.514, "formation_energy_eV_per_atom": -3.578, "structure_is_by_analogy": true}, {"formula": "RbPu3F13", "space_group": "Pmc2_1", "share_of_atoms": 0.486, "formation_energy_eV_per_atom": -3.844, "structure_is_by_analogy": true}], "energy_above_that_mixture_meV_per_atom": 16}, "notes_on_the_results": {"notes": ["The crystal's relaxation began in space group C2/c with 14 atoms in the primitive cell, and didn't keep that symmetry.", "Through its 8 F, each Pu shares edges with 2 Pu, and corners with 2 Pu. That count leaves out Rb.", "Started from a learned potential's guess instead, DFT relaxes the crystal into another form, which isn't clearly lower.", "Another structure of this formula, one from Alexandria in space group C2/c, lies 90 meV per atom above the crystal.", "The magnetic order is undecided, since the lowest states are too close to rank with confidence.", "The magnetic order is in doubt, since the runs that ranked the orders may have filled the orbitals differently.", "Occupations of the f shells' natural orbitals, out of 1 for each spin, with U = 1 eV on Pu: Pu2, majority 0.99 × 4, 0.16, 0.08, 0.06 and minority 0.13, 0.07, 0.06, 0.05, 0.04, 0.03 × 2; Pu1, majority 0.99 × 4, 0.16, 0.09, 0.06 and minority 0.12, 0.07, 0.05 × 2, 0.04, 0.03 × 2. These 5f orbitals are found without spin–orbit coupling, which would mix them, so the real states are combinations of them.", "The electrons with a U may settle in several states, and this is the lowest that a search found in this cell. The orbitals with a U have less symmetry than the starting structure, and the atoms were free to follow. An order of f orbitals can distort a crystal far more here than it really does.", "The band gap is indirect, from Γ to the zone-boundary point k = (0.5, 0.5, 0). Both edges of the gap belong to the majority spin. The least direct gap within one spin lies at the zone-boundary point k = (0.5, 0, 0). Here k is in the reciprocal axes of the conventional cell."]}, "run_times": {"relaxation_and_ground_state": ["The learned potential PET-OMat, first guess at the structure, which DFT may not use (14 atoms): 11 s on 4 vCPUs (AMD EPYC).", "r²SCAN+U single point, 12 runs (14 atoms, spin-polarised): from 15 s (18 k-points, light settings) to 6.4 min (32 k-points) on 4 vCPUs, summing to 20 min.", "r²SCAN+U single point, 40 runs (spin-polarised): from 16 s (14 atoms, 75 k-points, light settings) to 13 min (28 atoms, 96 k-points) on 16 vCPUs, summing to 95 min.", "r²SCAN+U search for the lowest filling of the orbitals, 5 runs (14 atoms, spin-polarised, light settings): from 18 s to 4.6 min (both of those: 9 k-points) on 4 vCPUs, summing to 12 min.", "r²SCAN+U relaxation, 6 runs (spin-polarised): from 20 s (14 atoms, 18 k-points, 2 steps) to 5.5 min (14 atoms, 48 k-points, 23 steps) on 16 vCPUs (AMD EPYC), summing to 13 min.", "r²SCAN+U relaxation, unconverged (14 atoms, 36 k-points, spin-polarised, 30 steps): 10 min on 16 vCPUs (AMD EPYC).", "r²SCAN+U relaxation, with its SCF unconverged (28 atoms, 24 k-points, spin-polarised): 63 s on 16 vCPUs (AMD EPYC).", "r²SCAN+U single point with band energies, 3 runs (14 atoms, spin-polarised): from 12 s (30 k-points, bands at 17 k-points) to 57 s (192 k-points, bands at 36 k-points) on 16 vCPUs (AMD EPYC), summing to 2.0 min.", "r²SCAN+U+SOC single point with band energies (14 atoms, 30 k-points, bands at 17 k-points): 57 s on 16 vCPUs (AMD EPYC).", "Together these used 35 vCPU-hours."]}}